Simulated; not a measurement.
{"film": "amorphous In–Ga–Zn oxide (In:Ga:Zn = 2:1:3)", "defect": "an oxygen vacancy", "method": "Plane-wave PAW DFT in VASP 6.6.1, with the potentials In_d, Ga_d_GW, Zn, O and H, at 450 eV, in a periodic amorphous cell of about 72 metal atoms, made self-consistent at the one k-point (¼, ¼, ¼). Each run begins with a rough one in PBEsol, which in a charged cell gives a BRMIX warning, as it starts from neutral atoms. Every run is a single point at a structure that r²SCAN relaxed in our DFT code, in a cell that a learned potential had quenched. A defect's structure is a minimum from a search about one site. It needn't be the lowest there, nor its charge the stable one. The cell has one defect for about 100 O, and a uniform background cancels any charge. Its O are matched to the perfect film's by the least movement, which also names any vacant site, and a distance from the defect is from the nearest of that site and its H. r²SCAN and LAK are meta-GGAs, and HSE06 is a screened hybrid. A quadrupole coupling, as NMR sees it, is C_Q = eQV_zz/h, where V_zz is the largest principal value in size of the electric field gradient at the nucleus, with the atoms at rest and no spin. η is that tensor's asymmetry, from 0 to 1, and near 1 the sign of C_Q means little. Q is 2.85783 for ²H, −25.58 for ¹⁷O, 772 for ¹¹⁵In, 107 for ⁷¹Ga and 122 for ⁶⁷Zn, in mb (Pyykkö, Mol. Phys. 116, 1328, 2018), the last good to 8%. The cores are frozen, so their polarisation is left out. The atoms described are any H, any hydroxyl's O, the nearest metal to any H on metal and, where electrons are trapped, the nearby metal or pair of metals whose spheres gain most s electrons in r²SCAN. Beside an H, those must also match the metals that hold the electrons in our DFT code. If that leaves no O or no metal, the most changed one is added, which is that within 4 Å whose 1s level the defect moves most, up or down. In, Ga and Zn count as bonded to O within 2.65, 2.35 and 2.5 Å, and to H within 2.45, 2.2 and 2.25, and H to O within 1.3.", "film's_making": "The film is modelled by 7 cubic, periodic and stoichiometric cells of 162 atoms, with no surface and no hydrogen of their own. A learned potential cooled each from a melt, at 10 K/ps from 1,900 to 700 K, at no pressure. 3 more of this film's cells were dropped for beginning to crystallise. r²SCAN relaxed the cells to zero pressure, though a cube keeps a shear stress of about 1 GPa, and aged them: it put a vacancy (neutral, and +2) or a proton at each O, or a hydride beside each metal atom, relaxed, undid that and relaxed again, and kept any form that was over 0.04 eV lower with no O–O or metal–metal bond. A wider search can still find lower ones. A sputtered or ALD film isn't made so, and its structure may differ.", "known_errors": "Against PySCF's r²SCAN with all electrons in 11 small molecules, the gradients at In, Ga and Zn were on average 10 to 12% too small with the usual potentials, and 2 to 4% with semicore ones, which free the next s and p shells. With either they were about 4% too small at O, and 3% too large at H. In four cells of amorphous InGaZnO₄, semicore potentials raised In's by 10%, Ga's by 9% and Zn's by 4%. No value here is corrected for that. In five defects' cells with the usual potentials, a cutoff of 600 eV or four k-points moved an element's in r²SCAN by under 1% on average. No larger cell was tried, and no second code has repeated a film.", "lab_check": "Against seven measured couplings of Zn, Ga and O in crystalline oxides and hydroxides, r²SCAN's median miss was 20%, which misses our bar of 15%, LAK's 20% and HSE06's 18%. r²SCAN's were 20 to 26% too small at three Ga, 43% at the one Zn, and up to 17% too large at three O. With semicore potentials, which we tried afterwards, its median miss was 18%. We found none at In or H, or in a film.", "series": "Quadrupole couplings: oxygen vacancies in amorphous In–Ga–Zn oxide (In:Ga:Zn = 2:1:3)", "cell": {"name": "cell 3, site 135", "atoms_with_no_defect": "In24 Ga12 Zn36 O90", "side_Å": 12.69, "film's_density_g/cm³": 6.06}, "charge": "+2", "metals_about_the_vacant_site_in_the_perfect_film": "In2Zn2", "atoms_within_4_Å_of_the_defect_or_described_below,_by_their_numbers_in_this_cell,_xyz_in_Å": "the vacant site: 0.00 0.00 0.00; O 135: -0.58 -1.75 -0.71; O 122: 1.68 1.09 0.38; Zn 38: -0.90 -1.37 1.31; In 20: -1.51 -0.13 -1.67; In 2: 1.53 -1.66 -0.53; Zn 55: 1.03 1.70 -1.30; O 145: 0.90 -2.06 1.53; O 109: 1.58 -0.27 -2.22; O 91: -0.57 1.54 -2.52; O 101: -3.02 -0.11 -0.34; O 154: -1.77 -0.09 2.48; O 118: -0.26 3.19 -0.45; Zn 58: 1.68 2.58 1.59; Zn 49: -3.21 0.75 1.39; O 126: -0.03 2.65 2.54; Ga 29: -1.12 3.31 1.19; Zn 40: -0.56 1.10 3.52; O 75: 3.54 -1.14 -0.45; In 7: 3.66 0.54 0.78; O 137: -2.28 -2.76 1.27; O 87: -1.26 -1.11 -3.49; Zn 37: 1.56 -1.47 3.30; O 160: -2.83 2.65 0.99", "nuclei": [{"nucleus": "¹⁷O of atom 135", "is": "the most changed O within 4 Å", "neighbours_(and_how_many_O_each_metal_has)": "Zn at 2.08 Å (4 O), In at 2.11 Å (4 O), In at 2.11 Å (5 O), In at 2.35 Å (6 O)", "from_the_defect_Å": 1.98, "in_the_perfect_film": "In at 2.15 Å (6 O), In at 2.18 Å (6 O), In at 2.22 Å (6 O), In at 2.28 Å (5 O)", "moved_from_there_Å": 0.98, "in_the_perfect_film_in_r²SCAN": {"C_Q_MHz": 0.94, "η": 0.37}, "C_Q_MHz": {"r²SCAN": 2.22, "LAK": 2.09, "HSE06": 2.37}, "η": {"r²SCAN": 0.79, "LAK": 0.87, "HSE06": 0.74}}, {"nucleus": "¹¹⁵In of atom 20", "is": "the most changed metal within 4 Å", "neighbours": "O at 2.01, 2.09, 2.09 and 2.11 Å; nearest metal In at 3.11 Å", "from_the_defect_Å": 2.25, "in_the_perfect_film": "O at 2.04, 2.08, 2.10, 2.22 and 2.28 Å; nearest metal Zn at 2.93 Å", "moved_from_there_Å": 0.2, "in_the_perfect_film_in_r²SCAN": {"C_Q_MHz": -216, "η": 0.87}, "C_Q_MHz": {"r²SCAN": 343, "LAK": 338, "HSE06": 364}, "η": {"r²SCAN": 0.76, "LAK": 0.76, "HSE06": 0.78}}], "other_atoms_within_4_Å": {"columns": "the atom (and its neighbours), its distance from the defect in Å, C_Q in MHz in the perfect film in r²SCAN, the same here in r²SCAN, LAK and HSE06, and η here in r²SCAN", "rows": ["O 122 (InZn2, was InZn3) 2.04 1.71 2.11 1.88 2.30 0.53", "Zn 38 (4 O) 2.10 25.2 26.4 27.0 26.8 0.49", "In 2 (5 O, was 6 O) 2.32 153 279 276 293 0.74", "Zn 55 (5 O, was 6 O) 2.38 -26.0 -22.1 -22.4 -22.9 0.09", "O 145 (In2Zn2) 2.72 2.74 2.38 2.30 2.52 0.48", "O 109 (In2Zn2) 2.74 -2.60 2.32 2.14 2.51 0.78", "O 91 (In2GaZn) 3.01 -2.61 -3.22 -3.07 -3.39 0.51", "O 101 (InZn2) 3.04 4.69 5.09 4.86 5.23 0.89", "O 154 (InZn3) 3.05 2.23 -2.36 -2.29 -2.49 0.71", "O 118 (Ga2Zn) 3.23 -4.29 -4.32 -4.11 -4.50 0.94", "Zn 58 (4 O) 3.47 26.5 33.7 34.3 34.1 0.39", "Zn 49 (4 O) 3.57 13.4 10.9 11.0 11.2 0.59", "O 126 (GaZn2) 3.67 4.27 3.18 2.96 3.32 0.66", "Ga 29 (4 O) 3.69 13.5 11.4 11.4 11.9 0.93", "Zn 40 (4 O) 3.73 17.3 -18.1 -18.3 -18.8 0.83", "O 75 (In3Zn) 3.75 2.65 -2.44 -2.29 -2.58 0.89", "In 7 (6 O) 3.78 349 360 357 378 0.33", "O 137 (In2Zn2) 3.80 -3.66 -3.89 -3.69 -4.08 0.04", "O 87 (In3Zn) 3.88 1.54 -1.76 -1.75 -1.82 0.61", "Zn 37 (4 O) 3.93 -18.9 -16.5 -16.9 -17.3 0.99", "O 160 (Ga2Zn) 4.00 4.88 4.94 4.61 5.11 0.67"]}, "run_times": ["r²SCAN ground state, with core levels and field gradients, in VASP, 2 runs (161 to 162 atoms): 469 to 637 s each on 16 vCPUs (AMD EPYC, Intel Xeon).", "LAK ground state, with core levels and field gradients, in VASP (161 atoms): 615 s on 16 vCPUs (Intel Xeon).", "HSE06 ground state, with core levels and field gradients, in VASP (161 atoms): 2,981 s on 16 vCPUs (Intel Xeon)."]}